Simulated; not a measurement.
{"formula": "LiBr", "space_group": "Fm-3m", "property": "relaxed structure and ground state", "method": {"name": "revPBE", "program": "dft", "in_general": "The crystal is relaxed with density functional theory in a plane-wave PAW code, using revPBE, a GGA functional, with spin. DFT starts from a learned potential's guess (PET-MAD or PET-OMat) where that lies near the starting structure, and from the starting structure too where the guess goes far. A few collinear magnetic orders are tried wherever a moment survives, and the relaxation keeps the starting symmetry unless such an order lowers it. All this is at 0 K, for perfectly ordered crystals, without zero-point energy, spin–orbit coupling, a Hubbard U or long-range dispersion forces."}, "structure": {"cell": {"a": 5.611}, "sites": [["Li", "4a", 0, 0, 0], ["Br", "4b", 0.5, 0.5, 0.5]], "relaxed_in": "revPBE", "starting_structure": "a measured one from the Crystallography Open Database", "before_relaxation": {"space_group": "Fm-3m", "cell": {"a": 5.501}, "sites": [["Li", "4a", 0, 0, 0], ["Br", "4b", 0.5, 0.5, 0.5]]}}, "values": {"volume_Å3_per_atom": 22.08, "density_g_per_cm3": 3.27, "formation_energy_eV_per_atom": -1.504, "band_gap_eV": 4.88, "least_direct_gap_eV": 4.88, "magnetic_order": "none"}, "measured": ["Measured at an unlisted temperature: a = 5.501 Å (Wyckoff, Crystal Structures, volume 1, 1963; COD 9008664). The relaxed volume is 6.1% larger."], "notes_on_the_results": {"notes": ["Relaxed LiBr: space group Fm-3m, 2 atoms in the primitive cell, 22.08 Å³ per atom, 3.27 g/cm³", "Neighbours: Li has 6 Br at 2.81 Å [LiBr₆ octahedron]. Br has 6 Li at 2.81 Å. The shortest Li–Li distance is 3.97 Å.", "Formation energy: −1.504 eV per atom, from bcc Li (space group Im-3m) and solid Br₂ (space group Cmce).", "Magnetism: no moments survive from a start with parallel spins.", "Band gap (revPBE): 4.88 eV, direct, at Γ. The valence bands are as high at a point near k = (0.12, 0.12, 0), to within 0.01 eV. Here k is in the reciprocal axes of the conventional cell."]}, "run_times": {"this_calculation": ["revPBE single point, 2 runs (2 atoms): 1 s (6×6×6 k-mesh, spin-polarised) and 1 s (1,024 k-points) on 4 vCPUs (Intel Xeon).", "revPBE relaxation (2 atoms, 6×6×6 k-mesh, 4 steps): 1 s on 4 vCPUs (Intel Xeon).", "revPBE single point with band energies, 2 runs (2 atoms, 6×6×6 k-mesh): 1 s (bands at 69 k-points) and 1 s (bands at 9 k-points) on 4 vCPUs (Intel Xeon).", "Together these used 20 vCPU-seconds."]}}